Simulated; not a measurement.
{"formula": "ScPt2Zn2Ga2", "space_group": "R-3m", "property": "Bader charges", "method": {"name": "r²SCAN, with Bader's analysis of the density", "program": "our DFT code", "known_error": "In our tests on over 100 crystals, our DFT code's and VASP's mean charges of an element differed by 0.01 e in the median, and by about 0.3 e at most, in perchlorates, where our DFT code's match a calculation with all the electrons."}, "notes": ["A Bader charge is not an oxidation state: in a salt it's usually smaller, and in an alloy it also counts how the atoms share the space.", "Our own script averages the atoms' charges, and gives any maximum of the density on a bond between two like atoms of a non-metal or metalloid to those atoms.", "Electrons between the atoms, as in an electride, count as an atom's unless the density has a maximum there.", "The values leave out spin–orbit coupling."], "structure": {"cell": {"a": 4.356, "c": 20.785}, "sites": [["Sc", "3a", 0, 0, 0], ["Pt", "6c", 0, 0, 0.2538], ["Zn", "6c", 0, 0, 0.3919], ["Ga", "6c", 0, 0, 0.1327]], "relaxed_in": "r²SCAN", "starting_structure": "a calculated one from the Alexandria database"}, "values": {"mean_charges_e": {"Sc": 1.58, "Pt": -1.49, "Zn": 0.24, "Ga": 0.46}, "mean_basin_volumes_Å3": {"Sc": 10.2, "Pt": 23.3, "Zn": 13.5, "Ga": 14.9}}, "ground_state": {"method": "r²SCAN", "program": "our DFT code", "energy_above_hull_meV_per_atom": 58, "magnetic_order": "none"}, "run_times": {"this_property": ["Our DFT code, r²SCAN single point with Bader charges (7 atoms, 864 k-points): 18 s on 4 vCPUs (AMD EPYC)."]}}